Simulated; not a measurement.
{"formula": "Rb2Cd2SeS2", "space_group": "C2/m", "property": "spin–orbit splittings at the band edges", "method": {"name": "r²SCAN with spin–orbit coupling", "program": "dft", "known_error": "In our tests on 11 semiconductors with no atom heavier than tellurium, r²SCAN's split-off energies were typically 5% under the measured ones (in Carrier and Wei, arXiv:cond-mat/0403409), while its gaps are usually too narrow, and its spin splittings have had only one test against measurement (Sakano et al., arXiv:1205.3005)."}, "notes": ["The bands, and so the gap, were made self-consistent with spin–orbit coupling, with no atom moved.", "The crystal has an inversion, which with time reversal keeps every level twofold, so no band's spins are split.", "Coordinates of k are in the reciprocal axes of the conventional cell.", "The remaining notes are on the crystal's structure and ground state.", "The gap in r²SCAN+rVV10 is typically 20 to 30% too narrow, by our tests."], "structure": {"cell": {"a": 14.371, "b": 4.197, "c": 8.563, "beta": 125.24}, "sites": [["Rb", "4i", 0.446, 0, 0.2413], ["Cd", "4i", 0.2004, 0, 0.3163], ["Se", "2a", 0, 0, 0], ["S", "4i", 0.1757, 0, 0.6026]], "relaxed_in": "r²SCAN+rVV10", "starting_structure": "a calculated one from the Alexandria database"}, "values": {"r²SCAN_gap_without_the_coupling_eV": 1.28, "r²SCAN_gap_with_the_coupling_eV": 1.27, "valence_top_at": "zone-boundary point k = (0, 0, 0.5)", "conduction_bottom_at": "Γ", "valence_spin_splitting_meV": 0, "valence_spin_splitting_coefficient_α_eV_Å": 0, "conduction_spin_splitting_meV": 0, "conduction_spin_splitting_coefficient_α_eV_Å": 0}, "ground_state": {"method": "r²SCAN+rVV10", "program": "dft", "energy_above_hull_meV_per_atom": 56, "magnetic_order": "none"}, "notes_on_the_results": {"notes": ["Without the coupling, neither edge is a threefold level that lies clear of the other bands, so no split-off energy is given."]}, "run_times": {"this_property": ["r²SCAN single point, 2 runs (7 atoms): 9 s (48 k-points) and 10 s (200 k-points) on 4 vCPUs (Intel Xeon).", "r²SCAN single point with band energies, 2 runs (7 atoms, 48 k-points): 8 s (bands at 10 k-points) and 15 s (bands at 88 k-points) on 4 vCPUs (Intel Xeon).", "r²SCAN+SOC single point with band energies (7 atoms, 48 k-points, with a search for the band edges over many further k-points): 15 s on 16 vCPUs (Intel Xeon).", "Together these used 6.8 vCPU-minutes."]}}